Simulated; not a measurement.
{"formula": "FeSbO2F2", "space_group": "C2/c", "property": "vacancy", "of": {"defect": "O vacancy", "charge": 0}, "method": {"name": "r²SCAN+U (U = 2.5 eV on Fe) supercell, relaxed in a fixed cell", "program": "dft", "known_error": ""}, "notes": ["It is in an antiferromagnetic supercell of 96 atoms that repeats every 11.0 Å.", "With a U, the energy of elemental O has a shift that is fitted to measured formation enthalpies.", "In the compound the chemical potential of O is at most its element's, and wherever it is lower, the vacancy costs less by as much.", "Only the neutral defect was calculated, though in a crystal with a gap a charged one may cost less.", "The values leave out spin–orbit coupling.", "The remaining notes are on the crystal's structure and ground state.", "In our tests on oxides, the gap in r²SCAN with a U missed measured ones by 0.5 eV on average, and was about as often too wide as too narrow.", "r²SCAN+U can choose the wrong magnetic order, or give one to a crystal that really has none."], "structure": {"cell": {"a": 11.918, "b": 4.987, "c": 5.514, "beta": 103.85}, "sites": [["Fe", "4c", 0.25, 0.25, 0], ["Sb", "4e", 0, 0.1835, 0.25], ["O", "8f", 0.0979, 0.0886, 0.9706], ["F", "8f", 0.1975, 0.4507, 0.6809]], "relaxed_in": "r²SCAN+U (U = 2.5 eV on Fe)", "starting_structure": "a measured one from the Crystallography Open Database"}, "values": {"formation_energy_with_its_atom_put_in_its_element_eV": 3.66, "element_as": "O₂'s fitted energy", "change_of_net_moment_muB": 0.0}, "ground_state": {"method": "r²SCAN+U", "program": "dft", "energy_above_hull_meV_per_atom": 0, "magnetic_order": "antiferromagnetic"}, "notes_on_the_results": {"notes": ["Relaxing moves the nearest atoms: 1 Fe by 0.14 Å outwards; 2 Sb by 0.12 to 0.50 Å outwards. The distances that shorten by 0.4 Å or more, to under 3.6 Å, are 1 F–Sb from 3.07 to 2.65 Å and 1 F–Sb from 3.21 to 2.68 Å.", "The crystal's gap in r²SCAN+U is 1.59 eV, and the vacancy leaves 2.0 electrons in it, about 0.7 eV above the valence band.", "Taken as a simple anion's, the vacancy frees two electrons. A U can hold them on single atoms, so relaxations were started with them on chosen atoms, and with none chosen. In the lowest, they go mainly to 1 Fe at 2.0 Å and 1 Fe at 4.5 Å from the empty site. The moment within those atoms' spheres is 3.4 μB, against 4.0 in the crystal. Of the three starts, two ended in that state. The start on 1 Fe at 3.5 Å and 1 Fe at 3.9 Å ended with them on 1 Fe at 2.0 Å and 1 Fe at 3.9 Å, 0.28 eV higher. Other placements may be lower.", "A learned potential (PET-OMat) gave DFT its first guess, and found no other low minimum by pushing the atoms around this vacancy."]}, "run_times": {"this_property": ["The learned potential PET-OMat, relaxations of a supercell with a vacancy (95 atoms, 1 defect position): 52 s on 16 vCPUs (Intel Xeon).", "r²SCAN+U relaxation in a fixed cell, 4 runs (6 k-points, spin-polarised): from 2.3 min (96 atoms, 6 steps) to 17 min (95 atoms, 16 steps) on 16 vCPUs, summing to 31 min.", "r²SCAN+U single point (24 atoms, 24 k-points, spin-polarised): 29 s on 4 vCPUs (Intel Xeon).", "r²SCAN+U single point, 2 runs (spin-polarised): 12 s (24 atoms, 72 k-points) and 3.7 min (95 atoms, 18 k-points) on 16 vCPUs (Intel Xeon).", "Together these used 9.5 vCPU-hours.", "Its runs, timed or not, include those on the perfect crystal, but not any shared ones behind its element's energy."]}}